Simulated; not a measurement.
{"fragment": "Al(iPr-amd)Cl2", "formula": "AlC8H17N2Cl2", "abbreviations": {"iPr-amd": "N,N'-diisopropylacetamidinate, C8H17N2"}, "face": "CoAl(110)", "about": "Part of a network of reactions for the thermal atomic layer deposition of CoAl on itself. The slab was cut from the crystal at rev-vdW-DF2's lattice (a = 2.839 Å), and is 6.2 Å thick, with its lowest 50% of atoms held and Al and Co outermost. It's the face that NiAl and RhAl have lowest in rev-vdW-DF2, and its surface energy is 5% above that of CoAl's own lowest, (210), at the middle of the film's range of chemical potentials. In rev-vdW-DF2's tests of this slab with Cl, CO and an adatom, a finer k-mesh than the energies' moved an energy of adsorption by up to 0.02 eV (0.8%), a wider cell (where the site was the same) by 0.006 eV (0.3%), and more held layers by 0.04 eV (1.9%), where the percentages are of those energies' mean size. The clean slab has no moment in rev-vdW-DF2, but r²SCAN+rVV10 has a magnetic state that is 41 meV an atom lower, which isn't used.", "method": "Plane-wave PAW DFT. rev-vdW-DF2 made the structures and vibrations, from starts that learned potentials proposed, and r²SCAN+rVV10, optB88-vdW and RPBE are single points on those structures. optB88-vdW is close kin to rev-vdW-DF2, so their agreement shows little, and RPBE has no dispersion, so it binds large fragments too weakly. A star marks what is adsorbed. Each fragment is alone in its cell on a clean face, where a film that grows is crowded and rough. Energies are electronic, with no zero-point energy unless they say so. The slab is Al56Co56, with its lowest 56 atoms held, in a cell of 1.60 nm² by 25 Å, with a dipole correction. Its k-mesh is 2×2 shifted for structures and 2×2 shifted for energies, which are extrapolated from a Gaussian smearing of 0.2 eV. Each energy had a search for lower electronic states. rev-vdW-DF2's also tested for a magnet, and the other methods have spin only where it found one. Free molecules and solids were relaxed in rev-vdW-DF2 too, in cells and meshes of their own, and each method has one cutoff for them and the slab. Atoms count as bonded within 1.22 times the sum of their covalent radii plus 0.1 Å, and hollows of different stacking aren't told apart. Wavenumbers are with the slab held still, so by the reduced mass the stretch of a bond to one of its atoms is too low, by up to about half where that atom is much the lighter.", "search": "The learned potential PET-MAD relaxed 112 starts, which were made by docking it at random sites. It then tried 96 changes to the lowest. Another learned potential relaxed 144 more starts. DFT relaxed 4 of the proposed structures.", "known_errors": ["Against 9 binding energies of H, O and small molecules on Ru, Rh and Ir, derived from measurements, the mean absolute error was 0.33 eV (29% of the mean size) in rev-vdW-DF2, 0.49 (43%) in r²SCAN+rVV10, 0.33 (29%) in optB88-vdW and 0.29 (25%) in RPBE. In rev-vdW-DF2, all of them were too strong. RPBE's error is mostly that of NH₃ and two alkanes, which it binds too weakly or not at all. In rev-vdW-DF2, 7 differences between them of over 0.2 eV (0.61 on average) were 25% off, and 100% had the right sign. So rev-vdW-DF2 missed our pass mark (0.2 eV and 25%, with differences under 50% off and 85% right in sign). Trends between faces are barely tested. No measured case had a halogen, a precursor or a large ligand, or was on Mo or a compound.", "In all 26 whole reactions that were checked against tabulated enthalpies (of metal halides, carbonyls and RuO₄), all four methods put the way from the gaseous precursor to the film too far uphill, by a mean 1.6 to 1.9 eV a molecule (47% to 57% of the mean size). Their spread doesn't show this error, and how it's shared among the steps is unknown.", "A random 75 early fragments were searched again, about three times as hard and from another seed. In rev-vdW-DF2 that found a state over 0.1 eV lower (3% of a mean formation energy) in 6 of them, by at most 0.8 eV. The larger ones among them had had about 50 to 65 starts on PET-MAD, where later ones have 112."], "first_starts_that_became_something_else_on_PET-MAD": {"Al(iPr-amd)Cl* + Cl*": 51, "Al(iPr-amd)* + 2 Cl*": 3, "Al(CH3CH(CH3)NCCH3)(CH3CH(CH3)N)Cl2*": 1, "Al(CH3CH(CH3)NC(CH2)NCH(CH3)CH3)Cl2* + H*": 1}, "adsorption_energy_eV": {"reaction": "Al(iPr-amd)Cl2(g) → Al(iPr-amd)Cl2*", "rev-vdW-DF2": -1.62, "r²SCAN+rVV10": -1.95, "optB88-vdW": -1.6, "RPBE": 1.04, "range": "2.99 eV, 193% of their mean size (0.35 eV without RPBE)", "signs": "differ, but only by RPBE's"}, "formation_energy_eV": {"reaction": "Al(solid) + 8 CH4(g) + 2 NH3(g) + 2 HCl(g) → Al(iPr-amd)Cl2* + 11.5 H2(g)", "rev-vdW-DF2": 1.4, "r²SCAN+rVV10": 1.81, "optB88-vdW": 1.04, "RPBE": 5.99, "range": "4.95 eV, 193% of their mean size (0.77 eV without RPBE)", "signs": "agree"}, "desorption": {"about": "Whole, by detailed balance with an ideal gas, assuming that every collision sticks with no barrier, on 15 sites a nm². It may react sooner. The adsorbate's atoms vibrate harmonically on a rigid slab, with imaginary modes and those under 50 cm⁻¹ raised to that, which understates the entropy of what is loosely bound.", "°C": [200, 300, 400], "rev-vdW-DF2_zero_point_change_on_adsorbing_eV": -0.04, "free_energy_of_adsorption_at_10_Pa_eV": {"rev-vdW-DF2": [-0.05, 0.28, 0.61], "r²SCAN+rVV10": [-0.38, -0.05, 0.28], "optB88-vdW": [-0.03, 0.3, 0.63]}, "log10_rate_constant_per_s": {"rev-vdW-DF2": [3.2, 6.2, 8.2], "r²SCAN+rVV10": [-0.4, 3.2, 5.7], "optB88-vdW": [3.4, 6.3, 8.4], "range": [3.8, 3.1, 2.7]}, "unbound_at_this_structure_or_too_weakly_bound_for_a_rate_in": ["RPBE"]}, "in_rev-vdW-DF2": {"bonded": "Al to 2 Al and 2 Co; N to 1 Al; N to 1 Co; H to 1 Co; Cl to 1 Co", "bonds_to_the_slab_Å": {"Al1–Co(s)": [2.31, 2.98], "Al1–Al(s)": [2.72, 3.14], "N7–Al(s)": [2.16], "N18–Co(s)": [2.06], "H20–Co(s)": [1.83], "Cl29–Co(s)": [2.43]}, "own_bonds_Å": {"C2–C6": 1.5, "Al1–N7": 2.08, "C6–N7": 1.4, "N7–C8": 1.51, "C8–C10": 1.52, "C8–C14": 1.54, "C6–N18": 1.32, "N18–C19": 1.51, "C19–C21": 1.53, "C19–C25": 1.53, "Al1–Cl29": 2.31, "Al1–Cl30": 2.16}, "bader_charge_e": -0.27, "bader_charges_e": {"Al1": 2.12, "C2": 0.01, "C6": 0.94, "N7": -1.41, "C8": 0.29, "C10": 0.01, "C14": 0.02, "N18": -1.11, "C19": 0.29, "C21": 0.01, "C25": 0.01, "Cl29": -0.74, "Cl30": -0.82}, "work_function_eV": {"clean": 5.01, "with_it": 4.28}, "d_band_centre_of_the_bonded_atoms_when_clean_eV": -0.72, "largest_move_of_a_slab_atom_Å": 0.22, "wavenumbers_cm-1": "44 60 61 69 84 90 113 132 139 141 153 160 167 176 189 192 194 210 219 240 258 268 299 320 324 348 403 414 433 443 478 518 581 597 699 755 767 855 881 889 904 927 930 968 988 1013 1088 1097 1099 1104 1133 1143 1189 1229 1237 1289 1328 1343 1349 1353 1362 1374 1375 1410 1412 1416 1422 1437 1443 1446 1454 1465 1506 2526 2692 2902 2926 2943 2952 2962 2981 2991 3002 3014 3016 3017 3030 3035 3042 3152", "poses_and_their_eV_above_it_on_the_structures_mesh": [["Al to 2 Al and 2 Co; N to 1 Al; N to 1 Co; H to 1 Co; Cl to 1 Co", 0.0], ["Al to 2 Al and 1 Co; N to 1 Al and 1 Co; H to 1 Co; Cl to 1 Co", 0.05], ["Al to 3 Al and 1 Co; N to 1 Al; Cl to 1 Co", 0.15]], "structure_Å": "Al1 0.00 0.00 2.00; C2 -2.09 2.00 4.29; H3 -1.50 1.18 4.73; H4 -3.12 1.91 4.61; H5 -1.70 2.94 4.68; C6 -1.93 1.99 2.79; N7 -0.63 1.96 2.28; C8 0.35 2.91 2.95; H9 1.23 2.85 2.29; C10 -0.15 4.34 2.88; H11 0.63 5.04 3.20; H12 -1.05 4.52 3.49; H13 -0.42 4.62 1.83; C14 0.87 2.56 4.36; H15 0.92 1.47 4.53; H16 1.89 2.95 4.45; H17 0.27 3.01 5.16; N18 -2.95 1.99 1.95; C19 -4.31 1.64 2.49; H20 -4.92 1.45 1.55; C21 -4.41 0.31 3.25; H22 -3.73 -0.44 2.83; H23 -5.44 -0.07 3.14; H24 -4.21 0.39 4.33; C25 -5.03 2.80 3.16; H26 -4.67 3.00 4.18; H27 -4.91 3.73 2.59; H28 -6.11 2.58 3.22; Cl29 2.24 0.49 2.24; Cl30 -0.51 -1.10 3.79; Al(s) 1.84 -1.49 -0.06; Al(s) -0.51 1.91 0.13; Co(s) -0.46 -0.60 -0.18; Co(s) 1.85 1.04 -0.09; Co(s) -2.89 2.61 -0.01; Co(s) -5.12 1.02 -0.21"}, "doubts": ["Some of these results are doubtful; see the notes after them."], "notes_on_the_results": {"doubts": ["It had the program's warning on its electronic state: unconfirmed nonmagnetic state."]}, "run_times": ["a search for a fragment's poses with the learned potential PET-MAD (142 atoms): 3,068 s on 16 vCPUs (Intel Xeon).", "relaxations with a learned potential, and not DFT (142 atoms): 38 s on one shared H100.", "rev-vdW-DF2 relaxation of a slab, 5 runs (112 to 142 atoms): 90 to 1,208 s each on 16 vCPUs (AMD EPYC, Intel Xeon).", "rev-vdW-DF2 single point on a slab, with a search for lower electronic states, 4 runs (112 to 142 atoms): 39 to 2,017 s each on 16 vCPUs (AMD EPYC).", "r²SCAN+rVV10 single point on a slab, with a search for lower electronic states, 2 runs (112 to 142 atoms): 164 to 229 s each on 16 vCPUs (AMD EPYC).", "optB88-vdW single point on a slab, with a search for lower electronic states, 2 runs (112 to 142 atoms): 59 to 82 s each on 16 vCPUs (AMD EPYC, Intel Xeon).", "RPBE single point on a slab, with a search for lower electronic states, 2 runs (112 to 142 atoms): 37 to 69 s each on 16 vCPUs (AMD EPYC).", "rev-vdW-DF2 force constants of an adsorbate by finite differences in the DFT code, 5 runs (142 atoms): 851 to 2,628 s each on 16 vCPUs (AMD EPYC, Intel Xeon)."]}